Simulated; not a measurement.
{"formula": "Mg5ZnGa2", "space_group": "P6_3/mmc", "property": "plasma frequency and Fermi velocity", "method": {"name": "r²SCAN", "program": "The DFT code and BoltzTraP2 26.3.1", "known_error": "In our tests on 28 metals, its plasma frequencies missed the measured ones by 13% in the median and were mostly too high, most of all in the magnets Fe and FeSn, at 1.7 and 2.6 times the measured."}, "notes": ["BoltzTraP2 interpolated the bands from 400 irreducible k-points. The sums over the Fermi surface are at 300 K, without spin–orbit coupling. The plasma frequency is Drude's, unscreened. All electrons are taken to have one mean free path λ, which isn't calculated. Correlations that make electrons heavier are left out."], "values": {"plasma_frequency_eV": 4.72, "rms_fermi_velocity_1e5_m_per_s": 7.9, "resistivity_times_mean_free_path_1e-16_ohm_m2": 18.2, "lowest_plasma_frequency_eV": 3.9, "highest_plasma_frequency_eV": 5.07, "resistivity_times_mean_free_path_along_best_axis_1e-16_ohm_m2": 15.4, "resistivity_times_mean_free_path_along_worst_axis_1e-16_ohm_m2": 28.7}, "structure": {"cell": {"a": 4.627, "c": 17.487}, "sites": [["Mg", "2c", "1/3", "2/3", 0.25], ["Mg", "4e", 0, 0, 0.1568], ["Mg", "4f", "1/3", "2/3", 0.0524], ["Zn", "2d", "1/3", "2/3", 0.75], ["Ga", "4f", "1/3", "2/3", 0.6061]], "relaxed_in": "r²SCAN", "starting_structure": "a calculated one from the Alexandria database"}, "ground_state": {"method": "r²SCAN", "program": "dft", "energy_above_hull_meV_per_atom": 52, "magnetic_order": "none"}, "notes_on_the_results": {"notes": ["The plasma frequency is 5.07 eV in the ab plane and 3.90 along c, with a root mean square of 4.72. On their own k-mesh, these sums have 0.28 states per eV and atom at the Fermi level.", "The resistivity times λ is 15.4 × 10⁻¹⁶ Ω m² in the ab plane and 28.7 along c, with a harmonic mean of 18.2."]}, "run_times": {"this_property": ["r²SCAN single point with band energies, 7 runs (16 atoms, 243 k-points): from 7 s (bands at 28 k-points) to 28 s (bands at 320 k-points) on 16 vCPUs, summing to 2.4 min.", "BoltzTraP2, band interpolation and Boltzmann transport, 4 runs (16 atoms, 11 bands): from 6 s (28 irreducible k-points) to 12 s (400 irreducible k-points) on 4 vCPUs (Intel Xeon), summing to 35 s.", "Together these used 40 vCPU-minutes."]}}